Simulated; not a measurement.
{"formula": "RbMnF3", "space_group": "Pm-3m", "property": "band gap and magnetic moments under pressure", "method": {"name": "r²SCAN+U (U = 1.7 eV on Mn), from cells of slightly less and more volume with the shape and atoms relaxed, at 0 K", "program": "dft", "known_error": "In our tests of r²SCAN on nine mostly stiff crystals without moments, the gap's dE/d ln V was on average 1.0 eV from the measured one and its dE/dP 7 meV per GPa, though a soft crystal's error per GPa can be many times that, and those tests say nothing of a magnet's slopes."}, "notes": ["The remaining notes are on the crystal's structure and ground state.", "In our tests on five chlorides and bromides, the gap in r²SCAN with a U was up to 1.5 eV too narrow. We have tested no fluoride, whose gap may be several eV too narrow.", "r²SCAN+U can choose the wrong magnetic order, or give one to a crystal that really has none."], "caution": "Some of these results are doubtful; see the notes after them.", "structure": {"cell": {"a": 4.244}, "sites": [["Rb", "1a", 0, 0, 0], ["Mn", "1b", 0.5, 0.5, 0.5], ["F", "3c", 0, 0.5, 0.5]], "relaxed_in": "r²SCAN+U (U = 1.7 eV on Mn)", "starting_structure": "a calculated one from the Materials Project"}, "values": {"gap_slope_with_pressure_meV_per_GPa": -0.8, "gap_slope_with_log_volume_eV": 0.05, "least_direct_gap_slope_with_log_volume_eV": -0.25, "log_moment_slope_with_log_volume": 0.07, "hydrostatic_bulk_modulus_GPa": 69.1}, "measured": ["Measured: bulk modulus 67.5 GPa (adiabatic).", "Measured: bulk modulus 67.5 GPa (single crystal, 300 K, from measured elastic constants, sound velocity).", "Measured: bulk modulus 67.5 GPa (perovskite, 300 K, adiabatic, ultrasonic pulse)."], "ground_state": {"method": "r²SCAN+U", "program": "dft", "energy_above_hull_meV_per_atom": 0, "band_gap_eV": 4.45, "magnetic_order": "antiferromagnetic"}, "notes_on_the_results": {"notes": ["With 2% less and more volume (steps of 0.02 in ln V), and the shape and atoms relaxed, in the same magnetic order, the pressure changes by +1.45 and −1.32 GPa, which is a bulk modulus of 69.1 GPa.", "The r²SCAN+U gap changes by 0 meV when squeezed and by +2 meV when stretched, so dE/d ln V is 0.05 eV and dE/dP is −0.8 meV per GPa. The two sides differ, so that slope is rough.", "The least direct gap changes by +6 meV when squeezed and by −4 meV when stretched, so its dE/d ln V is −0.25 eV and its dE/dP is 3.7 meV per GPa.", "The integral of the spin density's size, which is 0.97 μB per atom, changes by −0.15% when squeezed and by +0.14% when stretched, so d ln m/d ln V is 0.07.", "A slope of under 1 eV in the volume is within the method's error, so even its sign is unsure."]}, "run_times": {"this_property": ["r²SCAN+U relaxation in a fixed cell, 3 runs (10 atoms, 6×6×6 k-mesh, spin-polarised, 1 step): 5 s each on 16 vCPUs (AMD EPYC), summing to 15 s.", "r²SCAN+U single point with band energies, 3 runs (10 atoms, 6×6×6 k-mesh, bands at 22 k-points, spin-polarised): 11 s each on 4 vCPUs (AMD EPYC), summing to 33 s.", "Together these used 6.2 vCPU-minutes."]}}